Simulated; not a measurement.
{"formula": "EuTe", "space_group": "Fm-3m", "property": "the optical frequencies, with the atoms that move in each", "method": {"name": "lattice dynamics at Γ, starting from the crystal as relaxed in rVV10", "program": "VASP 6.6.1", "run_in": "rVV10", "as_run": ["VASP calculated the vibrations at Γ from displacements in rVV10, for the relaxed crystal, in its magnetic order."], "in_general": "The harmonic frequencies at the zone centre of the primitive cell are calculated in the ground state's own method and magnetic order, for a metal or an insulator. They leave out the longitudinal shift, anharmonicity and the rest of the zone, so they can't show that a crystal is stable. Against 15 or more crystals' measurements, r²SCAN's and HSE06's highest frequency was typically 2 or 3% off, more if soft. Our DFT code gives the force constants, or VASP the forces on displaced atoms, from which our own scripts take them. The scripts impose the crystal's symmetry and the acoustic sum rule, and find the modes.", "caveats": ["The ground state's runs didn't search the filling of the open d or f shell, so a state of lower energy, perhaps with a gap, may have been missed."]}, "notes": ["VASP calculated the vibrations at Γ from displacements in rVV10, for the relaxed crystal, in its magnetic order."], "structure": {"cell": {"a": 6.536}, "sites": [["Eu", "4a", 0, 0, 0], ["Te", "4b", 0.5, 0.5, 0.5]], "relaxed_in": "rVV10", "starting_structure": "a measured one from the Crystallography Open Database"}, "values": {"lowest_optical_vibration_at_Γ_in_cm⁻¹": 114, "highest_vibration_at_Γ_without_the_longitudinal_shift_in_cm⁻¹": 114}, "notes_on_the_results": {"notes": ["Optical vibrations at Γ in cm⁻¹: 114 (×3). Its kinetic energy is 54% Te and 46% Eu.", "Each element's frequency in cm⁻¹, if one of its atoms moved in every primitive cell, all in step, with the other atoms held, as a root mean square over sites and directions: Eu 77 and Te 84. The root mean square of all the frequencies at Γ, with the three acoustic ones as zero, is 81 cm⁻¹."]}, "run_times": {"this_calculation": ["VASP, rVV10 forces in one displaced cell for Γ phonons, 2 runs (2 atoms, 14×14×14 k-mesh, spin-polarised): 3.5 to 3.7 min each on 16 vCPUs (AMD EPYC)."]}}